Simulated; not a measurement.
{"material": "GaSe-type AlSe on PtSe₂, antiparallel", "series": ["One layer on PtSe₂, antiparallel, on a common lattice: the upper layer changes", "GaSe-type AlSe on one layer, antiparallel, on a common lattice: the lower layer changes"], "method": "Plane-wave PAW DFT in VASP, with static nuclei and a dipole correction, for a free-standing stack. It's relaxed in r²SCAN+rVV10 at 400 eV and 12×12 k-points, and again in each of rev-vdW-DF2, optB86b-vdW and LDA, on that method's own lattice. The layers are strained to one lattice, at which their tensions cancel, so there is no moiré. HSE06-D3(BJ) gives single points on the r²SCAN+rVV10 structures, at 350 eV and 9×9 k-points. Levels are generalised Kohn–Sham ones, on the mesh and the lines of symmetry, or for HSE06 on its mesh and at the main method's edges and valleys. Spin–orbit coupling is left out unless it's named, and starts with spin were tried in r²SCAN+rVV10. Each layer's type of structure is assumed, and it may never have been made in that form. The whole upper layer is shifted along the cell's long diagonal, and at each shift only its mean place in the plane is held. Each stacking keeps its symmetry, which in the hollows is threefold. Barriers and stresses are read from a Fourier series through those energies and slopes. Real bilayers switch by moving their walls, so the barrier gives no coercive field. The FFT grids are set by hand, so that compared runs share them, and VASP warns wherever one is under its accurate size.", "definitions": "In the eclipsed stacking the facing anions lie over each other, and the hollow ones are a third and two thirds of the cell's long diagonal from it. A stacking's letters are its planes' sites from the bottom, with capitals for the anions and a space between layers. Two layers are parallel if the sites run the same way from the first plane of each to its second. The binding energy is against the layers alone on the same lattice, per area of one interface, and a spacing is between the facing planes of atoms. The potential's step is the electrostatic potential in the vacuum above less that below, and so is positive where the dipole points up. An electron's vacuum level is that much higher below than above. The polarisation is the dipole per area, which is ε₀ times the step. The moved electrons are those that cross the middle of a gap as the layers are put together.", "known_errors": ["Against measurements, r²SCAN+rVV10's mean absolute error, as a share of their mean, is 16% for the steps of BN's and four dichalcogenides' parallel stacks of 2 to 6 layers (chiefly Wang et al., arXiv:2108.07659, and Cao et al., arXiv:2407.20303; 14 values, mostly too low; 18% in changes between like cases, with 13 of 16 the right way; mark met); 2.8% for a BN bilayer's steps up to 1.7 GPa (arXiv:2609.30491; 5 values, mostly too high; 13% in changes between like cases, with 10 of 10 the right way; mark met); 6% for the splittings at K between the layers of WSe₂ (2 values; 36% in changes between like cases, with 1 of 1 the right way; mark met); 7% for bilayers' shear modes (10 values, mostly too low; 29% in changes between like cases, with 4 of 4 the right way; mark met); 6% for their breathing modes (7 values, mostly too low; 48% in changes between like cases, with 5 of 5 the right way; mark met); 51% for a shear wall's width in WS₂ (Weston et al., arXiv:1911.12664, who don't define it; 1 value, too high; mark missed); 0.3% for hexagonal layers' lattice constants, against their bulk crystals' (11 values, mostly too high; 2.2% in changes between like cases, with 53 of 53 the right way; mark met); 1.6% for the distances between layers' middles, against their bulk crystals' (13 values, mostly too high; 3.4% in changes between like cases, with 67 of 67 the right way; mark met). The marks are our own, and were set beforehand.", "Barriers and binding energies weren't checked against measurements. In an early sample of these bilayers, the bridge's energy differs from the RPA's by 6% (40 cases, and 30% at worst) in r²SCAN+rVV10, and by 77% (40 cases, mostly above, and 124% at worst) in HSE06-D3(BJ). Neither the RPA nor HSE06-D3(BJ) has its own spacings, on which that energy depends steeply.", "The LDA has no long-range dispersion. Its binding energies in an early sample of bilayers differ from r²SCAN+rVV10's by 34% (144 cases, mostly below, and 50% at worst).", "In an early sample, Quantum ESPRESSO differs from VASP by 7% (47 cases, mostly below, and at worst −9.9 against +1.9 mV) in the step, and 11% (56 cases, mostly below, and 18% at worst) in the bridge's energy. Each such percentage is the sum of the differences' sizes over the sum of the values'. A later case can differ by more than the sample's worst.", "A Janus layer's own step differs between the codes through Quantum ESPRESSO's potentials, which were made for PBE. In one MoSSe layer its step is 11% under VASP's with PseudoDojo's and 5% over with SG15's, while harder potentials move VASP's by under 2%.", "Band edges and gaps weren't checked against measurements. These methods' gaps, HSE06's included, are usually under a free layer's quasiparticle gap."], "layers_from_the_bottom": [{"layer": "PtSe₂", "structure": "octahedral (T)", "r²SCAN+rVV10": {"own_lattice_constant_A": 3.687, "strain_percent": 0.73, "size_of_its_own_step_V": 0.0}}, {"layer": "GaSe-type AlSe", "structure": "of GaSe's type", "r²SCAN+rVV10": {"own_lattice_constant_A": 3.741, "strain_percent": -0.73, "size_of_its_own_step_V": 0.0}}], "symmetry": "The two hollow stackings aren't related by symmetry, so they can differ in energy, and their dipoles needn't be opposite.", "lattice_constant_A": {"r²SCAN+rVV10": 3.714, "rev-vdW-DF2": 3.734, "optB86b-vdW": 3.73, "LDA": 3.687}, "binding_energy_in_the_lower_hollow_meV_per_A2": {"r²SCAN+rVV10": 16.29, "LDA": 10.73}, "stackings": {"first hollow": {"sites": "AbC AccA", "spacing_A": {"r²SCAN+rVV10": 3.212, "rev-vdW-DF2": 3.091, "optB86b-vdW": 3.1, "LDA": 2.945}, "potential's_step_mV": {"r²SCAN+rVV10": 232.5, "rev-vdW-DF2": 271.0, "optB86b-vdW": 260.1, "LDA": 312.3, "HSE06-D3(BJ)": 183.0}, "upward_force_left_on_the_upper_layer_eV_per_A_per_cell": {"HSE06-D3(BJ)": -0.112}, "electrons_moved_up_1e12_per_cm2": {"r²SCAN+rVV10": [-6.59]}, "shear_mode_of_rigid_layers_per_cm": {"r²SCAN+rVV10": 15.0, "optB86b-vdW": 16.0, "LDA": 17.9}, "breathing_mode_of_rigid_layers_per_cm": {"r²SCAN+rVV10": 26.5, "rev-vdW-DF2": 26.9, "optB86b-vdW": 26.8, "LDA": 27.7}, "gap_eV": {"r²SCAN+rVV10": 1.421, "rev-vdW-DF2": 1.169, "rev-vdW-DF2 with spin–orbit coupling": 1.073, "optB86b-vdW": 1.193, "LDA": 1.152, "HSE06": 1.843}, "valence_and_conduction_edges_against_the_vacuum_above_eV": {"r²SCAN+rVV10": [-5.579, -4.159], "rev-vdW-DF2": [-5.441, -4.271], "rev-vdW-DF2 with spin–orbit coupling": [-5.344, -4.271], "optB86b-vdW": [-5.413, -4.22], "LDA": [-5.326, -4.175], "HSE06": [-5.835, -3.992]}, "their_places": {"r²SCAN+rVV10": ["0.24 of the way from Γ to K, with 67% and 33% on the layers from the bottom", "0.48 of the way from Γ to M, with 96% and 4% on the layers from the bottom"], "rev-vdW-DF2 with spin–orbit coupling": ["0.25 of the way from Γ to K, with 78% and 22% on the layers from the bottom", "0.48 of the way from Γ to M, with 95% and 5% on the layers from the bottom"], "HSE06": ["0.24 of the way from Γ to K, with 67% and 33% on the layers from the bottom", "0.44 of the way from Γ to M, with 97% and 3% on the layers from the bottom"]}}, "second hollow": {"sites": "AbC BaaB", "energy_over_the_first_hollow_meV_per_cell": {"r²SCAN+rVV10": -2.57, "rev-vdW-DF2": -1.17, "optB86b-vdW": -1.07, "LDA": -0.44, "HSE06-D3(BJ)": 0.98}, "spacing_A": {"r²SCAN+rVV10": 3.221, "rev-vdW-DF2": 3.115, "optB86b-vdW": 3.122, "LDA": 2.986}, "potential's_step_mV": {"r²SCAN+rVV10": 160.1, "rev-vdW-DF2": 181.1, "optB86b-vdW": 174.2, "LDA": 195.4, "HSE06-D3(BJ)": 114.4}, "upward_force_left_on_the_upper_layer_eV_per_A_per_cell": {"HSE06-D3(BJ)": -0.11}, "electrons_moved_up_1e12_per_cm2": {"r²SCAN+rVV10": [-4.16]}, "shear_mode_of_rigid_layers_per_cm": {"r²SCAN+rVV10": 15.0, "optB86b-vdW": 15.4, "LDA": 16.6}, "breathing_mode_of_rigid_layers_per_cm": {"r²SCAN+rVV10": 27.3, "rev-vdW-DF2": 27.9, "optB86b-vdW": 27.8, "LDA": 29.1}, "gap_eV": {"r²SCAN+rVV10": 1.405, "rev-vdW-DF2": 1.159, "rev-vdW-DF2 with spin–orbit coupling": 1.074, "optB86b-vdW": 1.184, "LDA": 1.143, "HSE06": 1.826}, "valence_and_conduction_edges_against_the_vacuum_above_eV": {"r²SCAN+rVV10": [-5.63, -4.225], "rev-vdW-DF2": [-5.515, -4.356], "rev-vdW-DF2 with spin–orbit coupling": [-5.429, -4.355], "optB86b-vdW": [-5.484, -4.3], "LDA": [-5.43, -4.287], "HSE06": [-5.883, -4.057]}, "their_places": {"r²SCAN+rVV10": ["0.24 of the way from Γ to K, with 64% and 36% on the layers from the bottom", "0.48 of the way from Γ to M, with 97% and 3% on the layers from the bottom"], "rev-vdW-DF2 with spin–orbit coupling": ["0.25 of the way from Γ to K, with 75% and 25% on the layers from the bottom", "0.48 of the way from Γ to M, with 95% and 5% on the layers from the bottom"], "HSE06": ["0.24 of the way from Γ to K, with 64% and 36% on the layers from the bottom", "0.44 of the way from Γ to M, with 97% and 3% on the layers from the bottom"]}}, "bridge": {"sites": "midway between the hollows", "energy_over_the_first_hollow_meV_per_cell": {"r²SCAN+rVV10": 14.28, "LDA": 18.88, "HSE06-D3(BJ)": 27.6}, "spacing_A": {"r²SCAN+rVV10": 3.341, "LDA": 3.12}, "potential's_step_mV": {"r²SCAN+rVV10": 176.4, "LDA": 226.4, "HSE06-D3(BJ)": 132.8}, "upward_force_left_on_the_upper_layer_eV_per_A_per_cell": {"HSE06-D3(BJ)": -0.106}}, "eclipsed": {"sites": "AbC CbbC", "energy_over_the_first_hollow_meV_per_cell": {"r²SCAN+rVV10": 72.53, "LDA": 72.52, "HSE06-D3(BJ)": 131.53}, "spacing_A": {"r²SCAN+rVV10": 3.927, "rev-vdW-DF2": 3.8, "optB86b-vdW": 3.796, "LDA": 3.762}, "potential's_step_mV": {"r²SCAN+rVV10": 86.1, "rev-vdW-DF2": 116.7, "optB86b-vdW": 111.9, "LDA": 109.6, "HSE06-D3(BJ)": 61.7}, "upward_force_left_on_the_upper_layer_eV_per_A_per_cell": {"HSE06-D3(BJ)": -0.092}}}, "sliding_between_the_hollows": {"change_in_the_step_from_the_first_to_the_second_mV": {"r²SCAN+rVV10": -72.3, "rev-vdW-DF2": -89.9, "optB86b-vdW": -85.9, "LDA": -116.8, "HSE06-D3(BJ)": -68.6}, "half_the_change_in_polarisation_pC_per_m": {"r²SCAN+rVV10": 0.32, "rev-vdW-DF2": 0.398, "optB86b-vdW": 0.38, "LDA": 0.517, "HSE06-D3(BJ)": 0.304}, "methods_agree_on_that_change's_sign": "yes", "methods_agree_on_the_lower_hollow": "no", "barrier_from_the_lower_hollow_meV_per_cell": {"r²SCAN+rVV10": 16.88, "LDA": 19.35}, "barrier_from_the_lower_hollow_meV_per_A2": {"r²SCAN+rVV10": 1.413, "LDA": 1.643}, "barrier_from_the_higher_hollow_meV_per_cell": {"r²SCAN+rVV10": 14.32, "LDA": 18.91}, "largest_shear_stress_out_of_the_lower_hollow_MPa": {"r²SCAN+rVV10": 320.0, "LDA": 381.0}}, "r²SCAN+rVV10_along_the_long_diagonal": {"shift_from_the_eclipsed_stacking_A": [0.0, 1.072, 2.144, 2.68, 3.216, 3.752, 4.289, 5.361], "energy_meV_per_cell": [72.53, 45.82, 0.0, 8.6, 14.28, 6.63, -2.57, 45.07], "spacing_A": [3.927, 3.622, 3.212, 3.3, 3.341, 3.3, 3.221, 3.62], "potential's_step_mV": [86.1, 134.4, 232.5, 205.8, 176.4, 162.1, 160.1, 124.3]}, "r²SCAN+rVV10_structure_in_the_second_hollow": {"cell_A": [[3.2164, -1.857, 0.0], [3.2164, 1.857, 0.0], [0.0, 0.0, 25.0]], "fractional_positions": {"Se": "0.0000 0.0000 0.2847; 0.6667 0.6667 0.3897; 0.3333 0.3333 0.5185; 0.3333 0.3333 0.7144", "Pt": "0.3333 0.3333 0.3373", "Al": "0.0000 0.0000 0.5649; 0.0000 0.0000 0.6680"}}, "run_times": ["r²SCAN+rVV10 relaxation in VASP, 15 runs (3 to 7 atoms): 47 to 338 s each on 8 vCPUs (AMD EPYC, Intel Xeon).", "r²SCAN+rVV10 relaxation in VASP, 5 runs (7 atoms): 284 to 481 s each on 16 vCPUs (AMD EPYC, Intel Xeon).", "r²SCAN+rVV10 single point and bands in VASP, 2 runs (7 atoms): 218 to 220 s each on 16 vCPUs (AMD EPYC).", "r²SCAN+rVV10 single points in VASP, 2 runs (7 atoms): 463 to 839 s each on 8 vCPUs (AMD EPYC).", "rev-vdW-DF2 relaxation in VASP, 18 runs (3 to 7 atoms): 28 to 395 s each on 8 vCPUs (AMD EPYC).", "rev-vdW-DF2 single point and bands in VASP, 2 runs (7 atoms): 157 to 161 s each on 8 vCPUs (AMD EPYC).", "rev-vdW-DF2 single point and bands with spin–orbit coupling in VASP, 2 runs (7 atoms): 333 to 518 s each on 16 vCPUs (AMD EPYC).", "rev-vdW-DF2 single points in VASP, 2 runs (7 atoms): 196 to 280 s each on 8 vCPUs (AMD EPYC).", "optB86b-vdW relaxation in VASP, 18 runs (3 to 7 atoms): 27 to 222 s each on 8 vCPUs (AMD EPYC, Intel Xeon).", "optB86b-vdW single point and bands in VASP, 2 runs (7 atoms): 136 to 162 s each on 8 vCPUs (AMD EPYC).", "optB86b-vdW single points in VASP, 2 runs (7 atoms): 194 to 208 s each on 8 vCPUs (AMD EPYC).", "LDA relaxation in VASP, 18 runs (3 to 7 atoms): 17 to 361 s each on 8 vCPUs (AMD EPYC, Intel Xeon).", "LDA single point and bands in VASP, 2 runs (7 atoms): 131 to 183 s each on 8 vCPUs (AMD EPYC).", "LDA single points in VASP, 2 runs (7 atoms): 176 to 185 s each on 8 vCPUs (AMD EPYC).", "HSE06-D3(BJ) single point in VASP, 4 runs (7 atoms): 670 to 1,359 s each on 32 vCPUs (AMD EPYC).", "r²SCAN+rVV10 single points with spin in VASP, 2 runs (7 atoms): 224 to 264 s each on 8 vCPUs (AMD EPYC).", "r²SCAN+rVV10 single points of the layers, together and alone, in VASP, 2 runs (7 atoms): 158 to 218 s each on 8 vCPUs (AMD EPYC).", "r²SCAN+rVV10 relaxation in VASP (7 atoms): 288 s on 32 vCPUs (AMD EPYC)."]}